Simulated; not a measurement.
{"formula": "FeSi", "space_group": "P2_13", "property": "the elastic constants, and the bulk, shear and Young's moduli", "method": {"name": "small strains, starting from the crystal as relaxed in MS2", "program": "VASP 6.6.1", "run_in": "MS2", "as_run": ["VASP strained the relaxed crystal, in MS2."], "in_general": "The cell is strained slightly along each independent direction, its atoms are relaxed, and the elastic constants are read from the stresses, in the ground state's own method and magnetic order. The moduli are Hill's means for a dense polycrystal at 0 K. They say how a perfect crystal gives at first, and nothing of when it yields or breaks. Our DFT code, VASP or ABINIT gives the forces and stresses, and our own scripts fit the constants to them. Outside our DFT code they also relax the atoms, and they correct VASP's stress for its cutoff."}, "notes": ["VASP strained the relaxed crystal, in MS2."], "values": {"bulk_modulus_in_GPa": 247, "shear_modulus_in_GPa": 176, "Young's_modulus_in_GPa": 426}, "structure": {"cell": {"a": 4.399}, "sites": [["Fe", "4a", 0.1122, 0.1122, 0.1122], ["Si", "4a", 0.4083, 0.4083, 0.4083]], "relaxed_in": "MS2", "starting_structure": "a calculated one from the Materials Project"}, "notes_on_the_results": {"notes": ["Elastic constants in GPa (atoms relaxed under strains of about 1%): C₁₁ = 462, C₁₂ = 139, C₄₄ = 186.", "A polycrystal, by Hill's mean: bulk modulus 247 GPa, shear modulus 176 GPa, Young's modulus 426 GPa, Poisson's ratio 0.21."]}, "run_times": {"this_calculation": ["The learned potential PET-OMat, finite-difference Hessian to precondition DFT's relaxation, 2 runs (8 atoms): 8 to 9 s each on 4 vCPUs (AMD EPYC).", "VASP, MS2 relaxation in a fixed cell for the elastic constants, 2 runs (8 atoms, 686 k-points, 4 steps): 19 to 20 min each on 16 vCPUs.", "Together these used 10 vCPU-hours."]}}